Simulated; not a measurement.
{"formula": "C8H6ClNO2", "space_group": "P2_12_12_1", "property": "band gap", "method": {"name": "HSE06, without phonons or spin–orbit coupling, but for the values that name the coupling", "program": "dft", "known_error": "In our tests on crystals of molecules or rare-gas atoms, HSE06's gap was 2 to 4.6 eV narrower than our G₀W₀'s and 3.8 narrower than one measured band gap, though 0.3 above one edge of absorption."}, "notes": ["HSE06's band edges were sought on its k-mesh, at points where the ground state's bands lie at or near their edges, and where its own levels pointed to a narrower gap. So a place that symmetry doesn't fix is usually taken from those bands, and is only rough.", "Coordinates of k are in the reciprocal axes of the conventional cell."], "values": {"band_gap_eV": 4.24, "gap_type": "indirect, but nearly direct", "valence_top_at": "zone-boundary point k = (0.5, 0, 0.5)", "conduction_bottom_at": "zone-boundary point k = (0.5, 0.5, 0)", "least_direct_gap_eV": 4.25, "least_direct_gap_at": "near k = (0.48, 0.37, 0.17)", "band_gap_with_spin_orbit_eV": 4.24}, "structure": {"cell": {"a": 4.426, "b": 7.693, "c": 20.942}, "sites": [["C", "4a", 0.0365, 0.1943, 0.1083], ["C", "4a", 0.0738, 0.8892, 0.1349], ["C", "4a", 0.0519, 0.5523, 0.3545], ["C", "4a", 0.1352, 0.2647, 0.7896], ["C", "4a", 0.1273, 0.9901, 0.5486], ["C", "4a", 0.2039, 0.8863, 0.3207], ["C", "4a", 0.2489, 0.173, 0.0603], ["C", "4a", 0.2157, 0.1294, 0.5863], ["H", "4a", -0.0019, 0.2789, 0.3368], ["H", "4a", -0.0352, 0.0095, 0.5107], ["H", "4a", 0.0119, 0.9219, 0.2901], ["H", "4a", 0.1312, 0.5315, 0.7869], ["H", "4a", 0.1436, 0.0031, 0.8237], ["H", "4a", 0.1838, 0.7156, 0.532], ["O", "4a", 0.0581, 0.7418, 0.7522], ["O", "4a", 0.1012, 0.8514, 0.384], ["N", "4a", 0.2241, 0.4233, 0.8083], ["Cl", "4a", 0.0574, 0.3321, 0.5721]], "relaxed_in": "r²SCAN+rVV10", "starting_structure": "a measured one from the Crystallography Open Database"}, "ground_state": {"method": "r²SCAN+rVV10", "program": "dft", "energy_above_hull_meV_per_atom": 279, "band_gap_eV": 3.42, "magnetic_order": "none"}, "notes_on_the_results": {"notes": ["Spin–orbit coupling doesn't change the gap in r²SCAN on this structure, and so is taken not to change HSE06's."]}, "run_times": {"this_property": ["HSE06 single point with band energies (72 atoms, 15 k-points, bands at 8 k-points): 1.7 min on 32 vCPUs (Intel Xeon).", "r²SCAN single point, 2 runs (72 atoms): 15 s (18 k-points) and 45 s (56 k-points) on 16 vCPUs (Intel Xeon).", "r²SCAN single point with band energies, 2 runs (72 atoms, 18 k-points): 40 s (bands at 26 k-points) and 79 s (bands at 59 k-points) on 16 vCPUs (Intel Xeon).", "r²SCAN+SOC single point with band energies (72 atoms, 18 k-points, with a search for the band edges over many further k-points): 6.3 min on 16 vCPUs (Intel Xeon).", "Together these used 3.4 vCPU-hours.", "Of these, the runs added for a study of the band edges with spin–orbit coupling (methods run: r²SCAN, r²SCAN+SOC) used 2.5 vCPU-hours.", "A calculation may also rest on runs that weren't added for it."]}}